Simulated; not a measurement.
{"formula": "CuC32N8Cl16", "space_group": "C2/m", "property": "magnetic ground state among collinear orders", "method": {"name": "r²SCAN+rVV10", "program": "dft", "known_error": "On insulators without a U in our tests, it told rightly whether a magnet has a net moment or is an antiferromagnet in 124 of 135, missed measured ordered moments by 0.4 μB on average, and gave an order to 9 of 22 that really have none. Its competing phases and elements may have used any of our builds. Put on one zero, their energies agreed within 0.13 meV per atom in nine of ten, but about one magnetic run in fifty ended in another state."}, "notes": ["The moments are spins alone, and a site's is that within a sphere whose radius is about 0.4 of its atom's shortest bond.", "A label such as N1 counts that element's sites, in the structure's order.", "Without a U, the gap in r²SCAN+rVV10 of a compound with moments on an open d shell can be several times too narrow."], "caution": "Some of these results are doubtful; see the notes after them.", "structure": {"cell": {"a": 17.468, "b": 25.924, "c": 3.688, "beta": 96.24}, "sites": [["Cu", "2a", 0, 0, 0], ["C", "8j", 0.037, 0.1602, 0.9413], ["C", "8j", 0.0376, 0.2527, 0.9485], ["C", "8j", 0.0574, 0.1063, 0.8956], ["C", "8j", 0.0755, 0.2063, 0.891], ["C", "8j", 0.139, 0.043, 0.7128], ["C", "8j", 0.1654, 0.4729, 0.6443], ["C", "8j", 0.2101, 0.0271, 0.5736], ["C", "8j", 0.2282, 0.4452, 0.5391], ["N", "4g", 0, 0.0754, 0], ["N", "4i", 0.0977, 0, 0.788], ["N", "8j", 0.1209, 0.0916, 0.7626], ["Cl", "8j", 0.0828, 0.31, -0.111], ["Cl", "8j", 0.0878, 0.4405, 0.7748], ["Cl", "8j", 0.1671, 0.2079, 0.7718], ["Cl", "8j", 0.2275, 0.3797, 0.5544]], "relaxed_in": "r²SCAN+rVV10", "starting_structure": "a measured one from the Crystallography Open Database"}, "values": {"magnetic_order": "ferromagnetic", "kind_of_order_is_decided_in_this_method": false, "net_moment_μB_per_formula_unit": 1.0, "magnetisation_T": 0.014, "site_moments_μB": {"Cu": 0.64, "N1": 0.06, "N2": 0.06}, "list_of_orders": [{"order": "spins opposed in all of the Cu–Cu pairs at 3.69 Å and none at 15.63 Å", "energy_meV_per_magnetic_atom": -0.2}, {"order": "spins opposed in all of the Cu–Cu pairs at 3.69 Å and half at 15.63 Å", "energy_meV_per_magnetic_atom": -0.2}, {"order": "spins opposed in all of the Cu–Cu pairs at 3.69 Å and all at 15.63 Å", "energy_meV_per_magnetic_atom": -0.2}, {"order": "spins opposed in none of the Cu–Cu pairs at 3.69 Å and half at 15.63 Å", "energy_meV_per_magnetic_atom": 0.0}, {"order": "parallel spins", "energy_meV_per_magnetic_atom": 0}]}, "ground_state": {"method": "r²SCAN+rVV10", "program": "dft", "energy_above_hull_meV_per_atom": 150}, "notes_on_the_results": {"notes": ["By their coarse meshes of k-points, the list's energies can be several meV off.", "The lowest orders that were compared lie within 1 meV per magnetic atom of each other, so in this method the crystal would order only below about 10 K, if at all, unless other pairs of spins couple more strongly.", "The crystal's relaxation moved far from the starting structure.", "The magnetic order is undecided, since the lowest states are too close to rank with confidence. One of them has opposed spins and no net moment, and the values are for another.", "No state is clearly lower than this one, of those found from seven collinear starts. The list's distances and energies, per Cu, are from rougher runs with fewer k-points, on the structure relaxed from parallel spins. With the full k-points, and relaxed only where that promised a gain, the best other state lies 0.2 meV per Cu lower. That is so slight that parallel spins are shown by convention. The list leaves out further states, from 0.0 up."]}}